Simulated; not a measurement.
{"title": "On NiF₂(110), one Ni atom takes 1 OCH₃ in exchange for the surface's halide", "sort": "ligand exchange", "process": "A model of a step in thermal atomic layer etching. Materials and reagents are varied systematically, so this pair needn't be a known or workable etch.", "surface": "NiF₂(110). The reacting atom is one of the top Ni atoms, chosen for its low coordination. It starts with 5 F as neighbours, of which no F is terminal.", "notation": "Each energy is that of its equation's right side less the left, so it's negative where energy is released. What isn't in square brackets is a gas.", "series": [{"series": "On fluorides and fluorinated surfaces, a metal atom takes 1 OCH₃ in exchange for the surface's halide", "what_changes": "the surface", "here": "NiF₂(110)"}, {"series": "On the (110) face of a rutile difluoride, a metal atom takes 1 OCH₃ in exchange for the surface's halide", "what_changes": "the compound", "here": "NiF₂"}, {"series": "On NiF₂(110), one Ni atom takes 1 of an anionic ligand in exchange for the surface's halide", "what_changes": "the ligand", "here": "OCH₃"}, {"series": "On NiF₂(110), one Ni atom takes one OCH₃ after another", "what_changes": "their number", "here": 1}], "method": {"slab": "The slab was cut from the crystal, at r²SCAN+rVV10's lattice, as a stoichiometric and nonpolar one whose ending the learned potential PET-MAD chose. Both its sides were relaxed in r²SCAN+rVV10 before its lowest atoms were held. Its ions start in high spin, in an antiferromagnetic order. The searches for lower electronic states keep that order, and no Hubbard U is used. For this record DFT relaxed all but the 30 held atoms of the slab's 108 (Ni₃₆F₇₂), in a periodic cell of 11.26 by 11.26 Å at 109° (1.20 nm²) that is 30 Å high.", "dft": "Plane-wave PAW DFT in our DFT code, with a cutoff of 570 eV (around which the plane waves fade out), the Γ point alone, Gaussian smearing of 0.02 eV and a dipole correction. Each gas is one molecule in a box, at the same cutoff. Structures were converged on r²SCAN+rVV10's own forces, to 0.03 eV/Å unless a doubt says otherwise, by our optimiser, in which a learned potential only chooses the next point. Each energy is then a single point with a search for lower electronic states, magnetic ones included. The values in HSE06-D3(BJ), rev-vdW-DF2, RPBE and ωB97M-V are such single points on r²SCAN+rVV10's structures, and not those methods' own minima or saddles. RPBE has no dispersion term, so can put a state that dispersion binds, as it does a large adsorbed molecule, far too high.", "search": "Each changed surface was searched with the potential PET-MAD-S 1.6, learned from r²SCAN without spin, with D3(BJ) added, in 144 to 528 relaxations from random starts, short hot dynamics, ligands placed anew and hops of anions. That potential was shown Mg in place of Ni, and Zn for the reacting atom. The lowest forms were then annealed and ranked again by a second learned potential, for further starts. Only forms in which every ligand is whole and bonded to the reacting atom, and no other metal atom has moved by over 1.6 Å, were counted. Those counts include a deeper search, from new starts and with more moves of anions, for the surface without its Ni atom and 2 F. The vacancy was also searched without the limit on moves. More starts were then made from these states' forms and their relatives' (with other ligands, or more or fewer, on this slab or a like one), and most were first relaxed and ranked with a second learned potential. Such a start led DFT to the given form of [the surface without its Ni atom and 2 F]. This record's counts and times leave out that ranking, and the starts that weren't kept. Molecules' shapes and spins were searched with the learned potential OrbMol-v2. DFT relaxed the lowest one or few of each, and its own lowest is given. A lower form may exist.", "crystal": "The bulk crystal is NiF₂ in the space group P4_2/mnm, relaxed in r²SCAN+rVV10, with a 5×5×7 mesh of k-points. It starts as an antiferromagnet, and its largest moment in μB ends at 1.8 in HSE06-D3(BJ), 1.6 in RPBE, 1.6 in rev-vdW-DF2, 1.7 in r²SCAN+rVV10 and 1.8 in ωB97M-V."}, "known_errors": ["This sort missed our check against the temperatures at which chlorosilanes and TiCl₄ begin to etch fluoride powders, which tests only an order. Over 17 cases, the energy of an atom's whole removal from one flat face in r²SCAN+rVV10 put 28 of 38 like pairs (74%) in the measured order, where the mark was 75% and chance gives 50%. Those cases rest on seven slabs, and no other ligand or sort of surface was tested.", "A search with twice the effort and another seed led DFT to a form of one of the changed surfaces over 0.1 eV lower in 11 of 46 repeated cases (by up to 1.33 eV). Those repeats were made without any deeper search. On halides, slabs with 1.5 to 2.1 times the atoms changed 12 cases' energies by 0.076 eV on average (2.1% of their mean size), and by at most 0.22. VASP, on the same structures and where it found the same total moments, changed 26 cases' energies by 0.035 eV on average (1.3% of their mean size), and by at most 0.18. A finer k-mesh changed 24 cases' energies by 0.007 eV on average (0.2% of their mean size), and by at most 0.08.", "With two or more ligands on the atom, one search alone can miss a far lower form. ", "Molecules and crystals passed our check of the changes between like cases, against measured or tabulated enthalpies, which include the vibrations that these energies lack. r²SCAN+rVV10's mean errors, with their shares of the enthalpies' mean size, were 0.17 eV (5%) for 19 sublimations of halides, 0.10 eV (9%) for 13 gaseous dimers and adducts, 0.31 eV (33%) for 9 gas reactions that each exchange two to four F for Cl (half of it from InF₃ alone) and 0.33 eV (35%) for 4 reactions that form gaseous acetylacetonates. In the first two groups its values mostly lie above the enthalpies. On r²SCAN+rVV10's structures the four shares were 4, 8, 50 and 52% in HSE06-D3(BJ); 11, 10, 39 and 46% in rev-vdW-DF2; 43, 42, 41 and 53% in RPBE; 4, 5, 35 and 24% in ωB97M-V.", "Energies are electronic ones, extrapolated to no smearing, with no zero-point, thermal or entropy terms and no spin–orbit coupling. They hold for this slab and coverage, and the slab's size wasn't varied for this case.", "These are differences between minima. No barrier was calculated, nor any decomposition of the ligands, and each gas is the one written molecule, though some would condense or form larger ones."], "values": [{"quantity": "energy to take up the last ligand from its acid", "definition": "[the starting surface] + CH₃OH → [the surface with 1 OCH₃ on its Ni atom and 1 F fewer] + HF", "eV": {"r²SCAN+rVV10": -0.07, "HSE06-D3(BJ)": 0.02, "rev-vdW-DF2": -0.23, "RPBE": 0.2, "ωB97M-V": -0.04}, "agreement": "The 4 methods with dispersion lie on both sides of zero, and span 0.25 eV. RPBE, without dispersion, has the opposite sign to r²SCAN+rVV10."}, {"quantity": "energy for the atom to leave with its ligands", "definition": "[the surface with 1 OCH₃ on its Ni atom and 1 F fewer] → [the surface without its Ni atom and 2 F] + NiF(OCH₃)", "eV": {"r²SCAN+rVV10": 5.61, "HSE06-D3(BJ)": 5.13, "rev-vdW-DF2": 4.04, "RPBE": 2.37, "ωB97M-V": 5.7}, "agreement": "The 4 methods with dispersion agree on the sign, and span 1.66 eV, or 30% of r²SCAN+rVV10's value. RPBE, without dispersion, has the same sign as r²SCAN+rVV10."}, {"quantity": "energy for the atom to leave as its plain halide", "definition": "[the starting surface] → [the surface without its Ni atom and 2 F] + NiF₂", "eV": {"r²SCAN+rVV10": 5.49, "HSE06-D3(BJ)": 5.05, "rev-vdW-DF2": 3.97, "RPBE": 2.62, "ωB97M-V": 5.47}, "agreement": "The 4 methods with dispersion agree on the sign, and span 1.52 eV, or 28% of r²SCAN+rVV10's value. RPBE, without dispersion, has the same sign as r²SCAN+rVV10."}, {"quantity": "energy of the whole removal from this site", "definition": "[the starting surface] + CH₃OH → [the surface without its Ni atom and 2 F] + NiF(OCH₃) + HF", "eV": {"r²SCAN+rVV10": 5.54, "HSE06-D3(BJ)": 5.15, "rev-vdW-DF2": 3.81, "RPBE": 2.58, "ωB97M-V": 5.66}, "agreement": "The 4 methods with dispersion agree on the sign, and span 1.85 eV, or 33% of r²SCAN+rVV10's value. RPBE, without dispersion, has the same sign as r²SCAN+rVV10."}, {"quantity": "energy of the vacancy's healing", "definition": "[the surface without its Ni atom and 2 F] → [the surface without its Ni atom and 2 F, with its other metal atoms free to change sites]", "eV": {"HSE06-D3(BJ)": -0.96, "rev-vdW-DF2": -0.67, "RPBE": -0.61, "ωB97M-V": -1.03}}, {"quantity": "energy of the whole removal from the bulk crystal", "definition": "[one Ni atom's share of the bulk crystal] + CH₃OH → NiF(OCH₃) + HF", "eV": {"r²SCAN+rVV10": 3.57, "HSE06-D3(BJ)": 3.34, "rev-vdW-DF2": 2.29, "RPBE": 1.49, "ωB97M-V": 3.67}, "agreement": "The 4 methods with dispersion agree on the sign, and span 1.38 eV, or 39% of r²SCAN+rVV10's value. RPBE, without dispersion, has the same sign as r²SCAN+rVV10."}, {"quantity": "energy to take up the last ligand from another reagent", "definition": "[the starting surface] + Si(CH₃)₃(OCH₃) → [the surface with 1 OCH₃ on its Ni atom and 1 F fewer] + SiF(CH₃)₃", "eV": {"r²SCAN+rVV10": -0.62, "HSE06-D3(BJ)": -0.49, "rev-vdW-DF2": -0.73, "RPBE": -0.41, "ωB97M-V": -0.55}, "agreement": "The 4 methods with dispersion agree on the sign, and span 0.24 eV, or 39% of r²SCAN+rVV10's value. RPBE, without dispersion, has the same sign as r²SCAN+rVV10."}, {"quantity": "energy of the whole removal from this site by that reagent", "definition": "[the starting surface] + Si(CH₃)₃(OCH₃) → [the surface without its Ni atom and 2 F] + NiF(OCH₃) + SiF(CH₃)₃", "eV": {"r²SCAN+rVV10": 4.99, "HSE06-D3(BJ)": 4.64, "rev-vdW-DF2": 3.31, "RPBE": 1.96, "ωB97M-V": 5.15}, "agreement": "The 4 methods with dispersion agree on the sign, and span 1.84 eV, or 37% of r²SCAN+rVV10's value. RPBE, without dispersion, has the same sign as r²SCAN+rVV10."}], "notes": ["The energies of leaving and removal are to the vacancy at the atom's own site. Adding the energy of healing gives them once its neighbours have moved.", "HSE06-D3(BJ)'s values are less sure, since the program warned of the surface without its Ni atom and 2 F (dispersion reference change)."], "states": {"about": "All of these are r²SCAN+rVV10's, unless a key names another method. An atom's number is its place in the cell, and a bonded neighbour is any atom within about 1.3 times the sum of the covalent radii. Atoms' moments are Hirshfeld's. A slab's gap and edges are those of the whole thin slab at its k-points, surface states and underside included, so they aren't the material's own. Where a molecule has no bound empty level, its LUMO is a state of its box. The dipole is the whole cell's, and is positive where its positive end is on top. Numbers differ from state to state. Positions are those of the reacting atom, its ligands and their bonded neighbours, or of the atoms around a vacancy, with the vacuum along +z.", "each": [{"state": "the starting surface", "formula": "Ni₃₆F₇₂", "bonded_neighbours_Å": {"Ni36": "F79 1.94, F92 1.97, F89 1.97, F96 1.97, F82 1.97"}, "bonds_that_tie_it_to_the_surface_Å": {"Ni36": [1.94, 1.97, 1.97, 1.97, 1.97]}, "bader_charges_e": {"Ni36": 1.47}, "moments_muB": {"cell": 0.0, "Ni36": 1.75, "sizes on the other Ni": "1.72 to 1.75"}, "gap_eV": {"r²SCAN+rVV10": 1.68, "HSE06-D3(BJ)": 4.32}, "band_edges_from_the_vacuum_eV": {"r²SCAN+rVV10": {"highest_filled": -7.09, "lowest_empty": -5.41}, "HSE06-D3(BJ)": {"highest_filled": -8.61, "lowest_empty": -4.3}}, "dipole_e_Å": 0.01, "positions_Å": "Ni36 -0.57 4.46 13.76; F79 -0.59 4.43 11.82; F82 -2.53 4.34 13.92; F89 1.39 4.58 13.86; F92 -1.09 6.36 13.86; F96 -0.04 2.57 13.92"}, {"state": "the surface with 1 OCH₃ on its Ni atom and 1 F fewer", "formula": "Ni₃₆CH₃OF₇₁", "bonded_neighbours_Å": {"Ni36": "F79 1.95, F89 1.98, F92 1.99, F82 1.99, O108 1.99"}, "bonds_that_tie_it_to_the_surface_Å": {"Ni36": [1.95, 1.98, 1.99, 1.99]}, "ligands'_bonds_to_metal_atoms_Å": ["OCH₃: O108–Ni19 2.07, O108–Ni35 1.99, O108–Ni36 1.99"], "rise_from_its_starting_place_Å": 0.0, "bader_charges_e": {"Ni36": 1.43, "O108": -1.13, "sum over the ligands": -0.56}, "moments_muB": {"cell": 0.0, "Ni36": 1.72, "sizes on the other Ni": "1.72 to 1.75"}, "gap_eV": {"r²SCAN+rVV10": 1.69, "HSE06-D3(BJ)": 4.35}, "band_edges_from_the_vacuum_eV": {"r²SCAN+rVV10": {"highest_filled": -6.68, "lowest_empty": -4.99}, "HSE06-D3(BJ)": {"highest_filled": -8.23, "lowest_empty": -3.88}}, "dipole_e_Å": 0.29, "positions_Å": "Ni19 -1.16 1.01 13.89; Ni35 1.93 2.75 13.77; Ni36 -0.52 4.49 13.77; F79 -0.62 4.38 11.83; F82 -2.49 4.40 14.02; F89 1.46 4.67 13.69; F92 -1.05 6.41 13.73; O108 0.02 2.66 14.29; C109 0.12 2.78 15.74; H110 -0.88 2.81 16.17; H111 0.63 1.90 16.14; H112 0.67 3.69 16.00"}, {"state": "CH₃OH", "formula": "CH₄O", "bonded_neighbours_Å": {"H1": "O2 0.96"}, "bader_charges_e": {"H1": 0.56, "O2": -1.11}}, {"state": "HF", "formula": "HF", "bonded_neighbours_Å": {"H1": "F2 0.92"}, "bader_charges_e": {"H1": 0.72, "F2": -0.72}}, {"state": "the surface without its Ni atom and 2 F", "formula": "Ni₃₅F₇₀", "other_starts_relaxed_by_dft_lie_higher_by_eV": [0.14, 0.14, 0.57], "bonded_neighbours_Å": {"F78": "Ni16 1.91, Ni18 1.91", "F91": "Ni27 1.89, Ni30 1.90", "F88": "Ni25 1.89, Ni35 1.90", "F81": "Ni21 1.89, Ni30 1.90", "F95": "Ni19 1.89, Ni35 1.90", "Ni27": "F91 1.89, F98 1.91, F92 1.96, F89 2.01, F90 2.06", "Ni25": "F88 1.89, F97 1.91, F86 1.96, F89 2.01, F87 2.06", "Ni21": "F81 1.89, F96 1.91, F83 1.96, F80 2.01, F82 2.06"}, "moments_muB": {"cell": -2.0, "sizes on the other Ni": "1.72 to 1.76"}, "gap_eV": {"r²SCAN+rVV10": 1.38, "HSE06-D3(BJ)": 4.0}, "dipole_e_Å": 0.45, "positions_Å": "Ni21 -3.81 2.78 13.78; Ni25 2.66 6.13 13.78; Ni27 -0.04 8.06 13.78; F78 -0.59 4.43 11.79; F81 -2.70 4.29 13.97; F88 1.55 4.61 13.94; F91 -1.11 6.51 13.94; F95 -0.04 2.39 13.97"}, {"state": "NiF(OCH₃)", "formula": "NiCH₃OF", "other_starts_relaxed_by_dft_lie_higher_by_eV": [0.05], "bonded_neighbours_Å": {"Ni1": "O3 1.68, F2 1.71"}, "bader_charges_e": {"Ni1": 1.11, "F2": -0.66, "O3": -1.1}, "moments_muB": {"molecule": 2.0, "Ni1": 1.47, "O3": 0.31, "F2": 0.15}, "homo_lumo_gap_eV": {"r²SCAN+rVV10": 2.26, "HSE06-D3(BJ)": 4.66}, "positions_Å": "Ni1 8.73 9.37 6.90; F2 9.57 10.79 6.44; O3 7.93 8.01 7.45; C4 7.47 7.16 8.45; H5 7.92 6.17 8.34; H6 6.38 7.06 8.37; H7 7.71 7.55 9.44"}, {"state": "NiF₂", "formula": "NiF₂", "bonded_neighbours_Å": {"Ni1": "F3 1.70, F2 1.70"}, "bader_charges_e": {"Ni1": 1.26, "F3": -0.63}, "moments_muB": {"molecule": 2.0, "Ni1": 1.64, "F2": 0.18, "F3": 0.18}}, {"state": "the surface without its Ni atom and 2 F, with its other metal atoms free to change sites", "formula": "Ni₃₅F₇₀", "other_starts_relaxed_by_dft_lie_higher_by_eV": [0.0], "bonded_neighbours_Å": {"Ni27": "F91 1.92, F78 1.94, F81 1.98, F99 1.99, F97 2.00", "F78": "Ni27 1.94, Ni16 2.00, Ni18 2.00", "F91": "Ni27 1.92, Ni30 1.92", "F81": "Ni30 1.97, Ni27 1.98, Ni21 2.00", "Ni35": "F74 1.94, F85 1.96, F99 1.96, F93 1.99, F97 1.99", "Ni19": "F95 1.92, F98 1.96, F80 2.02, F94 2.04, F64 2.05, F99 2.05", "Ni25": "F89 1.89, F88 1.92, F86 1.97, F87 2.02, F97 2.03", "F88": "Ni25 1.92, Ni23 1.96"}, "moments_muB": {"cell": -2.0, "sizes on the other Ni": "1.72 to 1.77"}, "gap_eV": {"r²SCAN+rVV10": 1.51, "HSE06-D3(BJ)": 4.19}, "dipole_e_Å": 0.5}, {"state": "Si(CH₃)₃(OCH₃)", "formula": "SiC₄H₁₂O", "bonded_neighbours_Å": {"Si1": "O14 1.65, C6 1.86, C10 1.87, C2 1.87"}, "bader_charges_e": {"Si1": 3.05, "C10": -0.73, "O14": -1.42}}, {"state": "SiF(CH₃)₃", "formula": "SiC₃H₉F", "bonded_neighbours_Å": {"Si1": "F2 1.61, C11 1.86, C3 1.86, C7 1.86"}, "bader_charges_e": {"Si1": 3.06, "F2": -0.88, "C11": -0.75}}]}, "run_times": ["r²SCAN+rVV10 relaxation in our DFT code, with the learned potential PET-MAD choosing the steps, 10 runs (105 to 112 atoms): 235 to 772 s each on 16 vCPUs (AMD EPYC, AMD EPYC 9755, Intel Xeon).", "r²SCAN+rVV10 single point in our DFT code, with a search for lower electronic states, 10 runs (105 to 112 atoms): 169 to 336 s each on 16 vCPUs (AMD EPYC, AMD EPYC 9755, Intel Xeon).", "search for low forms with the learned potential PET-MAD and D3(BJ), 6 runs (105 to 112 atoms): 1,170 to 3,221 s each on 16 vCPUs (AMD EPYC, Intel Xeon).", "rev-vdW-DF2 single point in our DFT code, with a search for lower electronic states, 4 runs (105 to 112 atoms): 90 to 186 s each on 16 vCPUs (AMD EPYC, AMD EPYC 9755, Intel Xeon).", "RPBE single point in our DFT code, with a search for lower electronic states, 4 runs (105 to 112 atoms): 66 to 189 s each on 16 vCPUs (AMD EPYC 9755, AMD EPYC 9R45, Intel Xeon).", "HSE06-D3(BJ) single point in our DFT code, with a search for lower electronic states, 2 runs (105 to 108 atoms): 355 to 1,352 s each on 16 vCPUs (AMD EPYC, Intel Xeon).", "ωB97M-V single point in our DFT code, with a search for lower electronic states, 2 runs (105 to 108 atoms): 1,122 to 6,798 s each on 16 vCPUs (AMD EPYC, Intel Xeon).", "anneals by molecular dynamics, and relaxations with a learned potential, and not DFT, 3 runs (105 to 112 atoms): 107 to 120 s each on one shared H100.", "HSE06-D3(BJ) single point in our DFT code, with a search for lower electronic states, 2 runs (105 to 112 atoms): 22 to 24 s each on one H100.", "ωB97M-V single point in our DFT code, with a search for lower electronic states, 2 runs (105 to 112 atoms): 43 to 47 s each on one H100.", "search for a molecule's low forms with the learned potential OrbMol-v2, 6 runs (2 to 18 atoms): 9 to 34 s each on 8 vCPUs (AMD EPYC, Intel Xeon).", "r²SCAN+rVV10 relaxation of a molecule in our DFT code, with the learned potential OrbMol-v2 choosing the steps, 7 runs (2 to 18 atoms): 12 to 267 s each on 16 vCPUs (AMD EPYC, Intel Xeon).", "r²SCAN+rVV10 single point of a molecule in our DFT code, with a search for lower electronic states, 7 runs (2 to 18 atoms): 32 to 298 s each on 8 vCPUs (AMD EPYC, AMD EPYC 9755, Intel Xeon).", "rev-vdW-DF2 single point of a molecule in our DFT code, with a search for lower electronic states, 6 runs (2 to 18 atoms): 18 to 70 s each on 8 vCPUs (AMD EPYC, AMD EPYC 9755).", "RPBE single point of a molecule in our DFT code, with a search for lower electronic states, 6 runs (2 to 18 atoms): 9 to 28 s each on 8 vCPUs (AMD EPYC).", "HSE06-D3(BJ) single point of a molecule in our DFT code, with a search for lower electronic states, 3 runs (2 to 14 atoms): 19 to 38 s each on 8 vCPUs (AMD EPYC).", "ωB97M-V single point of a molecule in our DFT code, with a search for lower electronic states, 2 runs (2 to 6 atoms): 66 to 80 s each on 8 vCPUs (AMD EPYC).", "HSE06-D3(BJ) single point of a molecule in our DFT code, with a search for lower electronic states (7 atoms): 11 s on one H100.", "ωB97M-V single point of a molecule in our DFT code, with a search for lower electronic states (7 atoms): 28 s on one H100.", "HSE06-D3(BJ) single point of a molecule in our DFT code, with a search for lower electronic states, 2 runs (3 to 18 atoms): 10 to 16 s each on one H200.", "ωB97M-V single point of a molecule in our DFT code, with a search for lower electronic states, 3 runs (3 to 18 atoms): 18 to 20 s each on one H200.", "a run of our DFT code that needed more memory (14 atoms): 55 s on 8 vCPUs (AMD EPYC).", "r²SCAN+rVV10 single point of the bulk crystal in our DFT code, with a search for lower electronic states (6 atoms): 13 s on 16 vCPUs (Intel Xeon).", "rev-vdW-DF2 single point of the bulk crystal in our DFT code, with a search for lower electronic states (6 atoms): 5 s on 16 vCPUs (AMD EPYC).", "RPBE single point of the bulk crystal in our DFT code, with a search for lower electronic states (6 atoms): 11 s on 16 vCPUs (AMD EPYC).", "HSE06-D3(BJ) single point of the bulk crystal in our DFT code, with a search for lower electronic states (6 atoms): 12 s on one H100.", "ωB97M-V single point of the bulk crystal in our DFT code, with a search for lower electronic states (6 atoms): 13 s on one H100."]}